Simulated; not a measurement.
{"formula": "Rb2ThF6", "space_group": "P-62m", "property": "point defect", "of": {"defect": "La on Th's site"}, "method": {"name": "HSE06 supercell at one k-point, with the atoms held where r²SCAN left them after a search in PBEsol, and corrected for its size", "program": "VASP 6.6.1, with our DFT code for the band gap and the permittivities, and pydefect 0.10.1 for the correction"}, "notes": ["Charges from +3 to −1 were calculated, in a supercell of 54 atoms whose images lie 10.3 Å apart. There, at one mean-value k-point, away from Γ, VASP relaxed 17 defect structures with PBEsol, and then, with r²SCAN, the best at each charge that the defect held. A relaxation stops, often at its first step in the second functional, once it is predicted to gain under 4 meV more in the first or 8 meV in the second, and that gain is counted. One that runs out of steps may have up to 50 meV left. The size correction (after Kumagai and Oba) uses a static permittivity of 5.9 to 11.5 by axis.", "The remaining notes are on the crystal's structure and ground state.", "The gap of a halide in r²SCAN is typically 25 to 35% too narrow, by our tests."], "caution": "Some of these results are doubtful; see the notes after them.", "values": {"stable_charges": null, "transition_levels": null}, "structure": {"cell": {"a": 6.854, "c": 3.837}, "sites": [["Rb", "2c", "1/3", "2/3", 0], ["Th", "1b", 0, 0, 0.5], ["F", "3f", 0.2201, 0, 0], ["F", "3g", 0.6657, 0, 0.5]], "relaxed_in": "r²SCAN", "starting_structure": "a measured one from the Crystallography Open Database"}, "ground_state": {"method": "r²SCAN", "program": "our DFT code", "energy_above_hull_meV_per_atom": 0, "magnetic_order": "none"}, "notes_on_the_results": {"notes": ["VASP then ran HSE06 on four of the defect's structures and on the perfect cell, with the atoms held. Those are the states that were stable in r²SCAN or might become so, with any other spin that lay lowest in PBEsol but that neither of the two could hold, and the hybrid hasn't tested any other charge. The valence-band top is the perfect cell's highest level, moved by r²SCAN's step from its k-point to the true top, and the gap of 8.7 eV is HSE06's by our DFT code. These values leave out spin–orbit coupling, which narrows the ground state's gap by 0.04 eV.", "Its levels in HSE06 aren't settled, since not every run finished soundly.", "Counting from the valence-band top, the study from r²SCAN's energies, in the same gap, has (+1/0) at 0.43 eV; (0/−1) at 1.43 eV.", "These further numbers aren't settled. By HSE06's own states, at +1, 0 and −1, (+1/0) lies 0.32 eV above the valence-band top, and (0/−1) lies 1.16 eV above the valence-band top."], "on_the_method": {"known_error": "Only two deep acceptors' levels were checked, which were 0.06 and 0.13 eV deeper than measured."}}, "run_times": {"this_property": ["Our DFT code, r²SCAN single point (9 atoms, 96 k-points): 7 s on 4 vCPUs (AMD EPYC).", "Our DFT code, HSE06 single point with band energies (9 atoms, 45 k-points, bands at 3 k-points): 20 s on 16 vCPUs (AMD EPYC).", "Our DFT code, r²SCAN single point with band energies (9 atoms, 200 k-points, bands at 4 k-points): 10 s on 4 vCPUs (AMD EPYC).", "Our DFT code, r²SCAN DFPT Γ-point phonons, permittivity and Born charges with their ground state (9 atoms, 96 k-points, further k-points of its own for the field's response): 19 s on 16 vCPUs (AMD EPYC).", "pydefect, finite-size charge corrections, 19 runs: 1 to 4 s each on 4 vCPUs, summing to 41 s.", "Its runs, timed or not, include those on the perfect crystal, and the semilocal search for the defect's structures."]}}